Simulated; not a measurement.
{"subject": "A step of wet etching: the Si–C bond of Si(OH)₃–CH₃, attacked in water by HO₂⁻, as an oxidant, with 3 further water molecules", "context": "The cluster is a free molecule that stands for one site of a low-k organosilicate, with no lattice to hold it. The etchant is met in the SC-1 clean. Clusters and etchants are crossed systematically, so this needn't be a workable etch, and one step's rate isn't a film's etch rate.", "cluster_smiles": "O[Si:1](O)(O)[CH3:2]", "etchant_smiles": "[O-:3][OH:4]", "numbered_atoms": "1 is the centre, 2 leaves it, and 3 or an atom like it attacks, and parts from 4. Protons on N, O, S and halogens are free to move, so the names are of the starting forms.", "total_charge": -1, "method": {"search": "A learned potential (OrbMol-v2), with a correction for the solvent that we fitted to DFT, searched at random for the complexes, intermediates and saddles, with protons passing directly or by way of the other molecules. It kept only paths on which the named etchant breaks the named bond, though a water may bind the centre too, and which leave the cluster's other bonds whole. So an attack by another of the molecules, on another bond or on a capping group may be faster. Most of that search ran on a quicker network that we taught to copy the potential, which then refined the lowest. All structures are closed shells, so no path by way of radicals, or of the solid's own electrons and holes, was searched.", "structures_and_vibrations": "B3LYP-D4 in PySCF, in a C-PCM continuum of water with SMD's radii (but at least 2 Å for metals), then converged the lowest candidates, followed each saddle downhill to both its ends by relaxations in short steps, and gave the vibrations, by differences of its forces. Its basis is def2-SVP on H to F, and def2-TZVP on heavier atoms without the main groups' f functions, with diffuse functions on N, chalcogens and halogens. Every structure, vibration and energy here is from DFT or beyond. ", "energies": "Final energies are single points by PySCF, in the def2-TZVPD basis with density fitting, in SMD's continuum of water at 25 °C, with SMD18's radii for Br and I and at least 2 Å for each metal. Elements past Kr have def2's scalar-relativistic core potentials, and there is no other relativity, no spin–orbit coupling and no counterpoise correction. The second continuum is C-PCM, with 1.2 times the van der Waals radii (1.32 Å for H, and at least 2.4 Å for metals) and no surface tensions. The values in a vacuum are on the same structures. There most ions with two or more negative charges don't bind their last electrons, which only the basis holds in. CCSD(T) is a composite estimate of its basis limit in a vacuum, with ωB97M-V's solvation energy added: Hartree–Fock in quadruple zeta, MP2's correlation extrapolated from triple and quadruple zeta (both by PySCF), and Psi4's DLPNO-CCSD(T) less its local MP2 in triple zeta, with its normal cut-offs, but for a tight one on pairs and looser ones on triples. The bases are jun-cc-pV(n+d)Z for H, B to F and Al to Cl, cc-pwCVnZ for the d block, and aug-cc-pwCVnZ less its highest diffuse shell for the heavier p block, with core potentials from Cu on. The d block's outer cores and the heavier p block's d shells are correlated, and other cores are frozen. On 14 small reactions of ours, the local approximation was 0.014 eV (0.6% of their mean size) from canonical CCSD(T) on average, and at most 0.04 eV (3%), and bound every complex a little too weakly.", "charges_and_bond_orders": "Charges, Wiberg's bond orders (both in intrinsic atomic orbitals) and frontier levels are ωB97M-V's in SMD. Atoms are numbered by their lines in that point's own structure, and angles are in degrees.", "free_energies": "A free energy adds to each method's energy the zero-point and thermal terms of a rigid rotor and harmonic oscillator, with Grimme's free-rotor entropy for soft modes, at 1 mol/L. Each state is the lowest arrangement that was found for it, with no symmetry number or entropy of conformers, so values are for one bond. Changes of conformer and of hydrogen bonds, the moves of protons away from an intermediate's centre or within the reactants' and products' complexes, and a metal's uptake of water are all taken to be fast.", "barriers_and_rates": "The barrier is the largest rise in free energy along the path, from the separate reactants, their complex, or any intermediate that is reached before that rise's top. B3LYP-D4, with estimated thermal terms, judges which minima off the path are so reached. But where such a minimum seemed deep enough to raise the barrier, and its way in lay within about 30 kJ/mol of that top, ωB97M-V at 25 °C settles it for all methods. Every method's barrier is along the path that is lowest by ωB97M-V, which needn't be its own lowest. Rates are Eyring's, with no tunnelling or recrossing. The continuum is that of pure water at 25 °C at every temperature, which is a rough stand-in for a hot or concentrated bath, and its own entropy is counted in the energy. Bringing molecules together costs a gas's entropy here, so a barrier from the separate reactants probably grows too fast with temperature, by roughly 15 kJ/mol in 100 K, and these rates give no reliable activation energy."}, "known_errors": "These calculations missed their check against measurements, in every method. On 31 measured rates of molecules in water, ωB97M-V's barriers are 13 kJ/mol (17%) off on average, which is over a hundredfold in rate. It orders 49 of 53 clearly different pairs of molecules' rates rightly, but its differences are about as far off as the measured ones are large. Against 19 etch rates of Si, Ge and their compounds, each taken as one site's barrier, it's 27 kJ/mol (30%) off, and orders only 16 of 21 clear pairs rightly, so it doesn't predict selectivities. Its 22 activation energies are 30 kJ/mol (51%) too low on average. No molecule tested an oxidation, fluoride's attack on Si, or any bond of Si or Ge but Si–O, and nothing tested HfO₂, ZrO₂, a low-k film or any III–V compound but AlN. In our oxidations by peroxides, ωB97M-V is on average 14 kJ/mol (about 12% of the barrier) above CCSD(T) at 100 highest saddles whose O–O is over 1.7 Å, by up to 49, but on average level with it at 292 shorter ones. So a barrier with a long O–O is probably too high, and its choice between two mechanisms with unlike O–O lengths is unreliable. The products' complex is the lowest oxidised form that was found, which may lie further steps beyond the last saddle. In our own tests, three new searches in place of the one, with an earlier and less thorough way of following them up, moved 102 barriers by 4 kJ/mol (6%) on average, 13 of them by over 10, and by at most 26. Converging and vibrating the structures again in a triple-zeta basis on every atom moved 21 smaller cases' barriers by 1.2 kJ/mol (1.4%) on average, and by at most 4. The forces leave out the grid's response. Adding it, on a finer grid, moved 34 structures' free energies by 0.3 kJ/mol on average (0.4% of a typical barrier), and by at most 3.", "separate_reactants": {"about": "The zero of every level is the cluster alone at 1 mol/L, and the etchant together with its waters at 1 mol/L, each in the continuum. The etchant's waters are arranged as in a further search, for forms with fewer hydrogen bonds, whose softer vibrations lower the free energy. ", "cluster": {"centre": "Si2", "centre's_charge": 1.86, "centre's_neighbours": [{"atoms": "Si2–C1", "group": "CH₃, which leaves", "length_ang": 1.842, "bond_order": 0.79, "charge": -0.95}, {"atoms": "Si2–O3", "group": "OH", "length_ang": 1.65, "bond_order": 0.74, "charge": -0.92, "hydrogen_bonds_accepted": 0, "angle_from_the_leaving_atom": 114}, {"atoms": "Si2–O4", "group": "OH", "length_ang": 1.65, "bond_order": 0.74, "charge": -0.92, "hydrogen_bonds_accepted": 0, "angle_from_the_leaving_atom": 114}, {"atoms": "Si2–O5", "group": "OH", "length_ang": 1.651, "bond_order": 0.75, "charge": -0.92, "hydrogen_bonds_accepted": 0, "angle_from_the_leaving_atom": 106}], "highest_filled_eV": -11.13, "lowest_empty_eV": 0.699}, "etchant_with_its_waters": {"molecules": "HO₂⁻ + 3 H₂O", "highest_filled_eV": -8.871, "imaginary_modes_counted_as_real_per_cm": ["54i"]}}, "mechanism": "oxidation in several steps", "lowest_path_found": [{"point": "the reactants' complex", "molecules": "SiCH₅O₃⁻ + H₂O₂ + 3 H₂O", "free_energy_at_25_C_kJ_per_mol": {"ωB97M-V": 5.0, "PBE0-D3(BJ)": 0.1, "r²SCAN-D4": -2.4, "LC-ωPBE-D3(BJ)": 7.4, "CCSD(T)": 5.6, "ωB97M-V in C-PCM": -1.7}, "energy_without_thermal_terms_by_ωB97M-V_kJ_per_mol": -68.0, "centre": "Si2", "centre's_charge": 1.79, "centre's_neighbours": [{"atoms": "Si2–C5", "group": "CH₃, which leaves", "length_ang": 1.854, "bond_order": 0.78, "charge": -0.94}, {"atoms": "Si2–O1", "group": "O", "length_ang": 1.609, "bond_order": 0.89, "charge": -1.03, "hydrogen_bonds_accepted": 3, "angle_from_the_leaving_atom": 115}, {"atoms": "Si2–O3", "group": "OH", "length_ang": 1.669, "bond_order": 0.72, "charge": -0.95, "hydrogen_bonds_accepted": 0, "angle_from_the_leaving_atom": 108}, {"atoms": "Si2–O4", "group": "OH", "length_ang": 1.676, "bond_order": 0.7, "charge": -0.93, "hydrogen_bonds_accepted": 0, "angle_from_the_leaving_atom": 104}]}, {"point": "saddle 1", "what": "Between the two ends of its descents, Si2–O6 forms.", "unstable_mode_per_cm": "126i", "that_mode_mostly_changes": ["Si2–O6"], "free_energy_at_25_C_kJ_per_mol": {"ωB97M-V": 44.3, "PBE0-D3(BJ)": 52.1, "r²SCAN-D4": 42.3, "LC-ωPBE-D3(BJ)": 55.5, "CCSD(T)": 46.8, "ωB97M-V in C-PCM": 39.2}, "energy_without_thermal_terms_by_ωB97M-V_kJ_per_mol": -33.6, "centre": "Si2", "centre's_charge": 1.79, "centre's_neighbours": [{"atoms": "Si2–C5", "group": "CH₃, which leaves", "length_ang": 1.864, "bond_order": 0.77, "charge": -0.93}, {"atoms": "Si2–O1", "group": "OH", "length_ang": 1.702, "bond_order": 0.65, "charge": -0.95, "hydrogen_bonds_accepted": 0, "angle_from_the_leaving_atom": 98}, {"atoms": "Si2–O3", "group": "OH", "length_ang": 1.671, "bond_order": 0.72, "charge": -0.94, "hydrogen_bonds_accepted": 0, "angle_from_the_leaving_atom": 122}, {"atoms": "Si2–O4", "group": "OH", "length_ang": 1.664, "bond_order": 0.73, "charge": -0.94, "hydrogen_bonds_accepted": 0, "angle_from_the_leaving_atom": 118}, {"atoms": "Si2–O6", "group": "O(O)", "length_ang": 2.316, "bond_order": 0.21, "charge": -0.53, "hydrogen_bonds_accepted": 2, "angle_from_the_leaving_atom": 79}]}, {"point": "intermediate 1", "what": "an adduct", "molecules": "SiCH₇O₅⁻ + 3 H₂O", "free_energy_at_25_C_kJ_per_mol": {"ωB97M-V": 40.3, "PBE0-D3(BJ)": 45.6, "r²SCAN-D4": 37.7, "LC-ωPBE-D3(BJ)": 50.2, "CCSD(T)": 41.5, "ωB97M-V in C-PCM": 34.9}, "energy_without_thermal_terms_by_ωB97M-V_kJ_per_mol": -46.0, "centre": "Si2", "centre's_charge": 1.77, "centre's_neighbours": [{"atoms": "Si2–C5", "group": "CH₃, which leaves", "length_ang": 1.885, "bond_order": 0.74, "charge": -0.92}, {"atoms": "Si2–O1", "group": "OH", "length_ang": 1.694, "bond_order": 0.7, "charge": -0.94, "hydrogen_bonds_accepted": 0, "angle_from_the_leaving_atom": 127}, {"atoms": "Si2–O3", "group": "OH", "length_ang": 1.708, "bond_order": 0.65, "charge": -0.89, "hydrogen_bonds_accepted": 1, "angle_from_the_leaving_atom": 118}, {"atoms": "Si2–O4", "group": "OH", "length_ang": 1.762, "bond_order": 0.58, "charge": -0.97, "hydrogen_bonds_accepted": 0, "angle_from_the_leaving_atom": 92}, {"atoms": "Si2–O6", "group": "O(O)", "length_ang": 1.887, "bond_order": 0.45, "charge": -0.55, "hydrogen_bonds_accepted": 1, "angle_from_the_leaving_atom": 85}]}, {"point": "saddle 2", "what": "Between the two ends of its descents, C5–O6 forms, Si2–C5 breaks, O6–O7 breaks and H12 moves from O3 to O7.", "unstable_mode_per_cm": "561i", "that_mode_mostly_changes": ["O6–O7", "C5–O6"], "free_energy_at_25_C_kJ_per_mol": {"ωB97M-V": 133.0, "PBE0-D3(BJ)": 114.4, "r²SCAN-D4": 72.5, "LC-ωPBE-D3(BJ)": 164.0, "CCSD(T)": 112.0, "ωB97M-V in C-PCM": 124.4}, "energy_without_thermal_terms_by_ωB97M-V_kJ_per_mol": 52.8, "centre": "Si2", "centre's_charge": 1.82, "centre's_neighbours": [{"atoms": "Si2–C5", "group": "CH₃, which leaves", "length_ang": 2.099, "bond_order": 0.44, "charge": -0.77}, {"atoms": "Si2–O1", "group": "OH", "length_ang": 1.682, "bond_order": 0.69, "charge": -0.93, "hydrogen_bonds_accepted": 0, "angle_from_the_leaving_atom": 89}, {"atoms": "Si2–O3", "group": "OH", "length_ang": 1.711, "bond_order": 0.64, "charge": -0.92, "hydrogen_bonds_accepted": 1, "angle_from_the_leaving_atom": 167}, {"atoms": "Si2–O4", "group": "OH", "length_ang": 1.69, "bond_order": 0.66, "charge": -0.89, "hydrogen_bonds_accepted": 1, "angle_from_the_leaving_atom": 93}, {"atoms": "Si2–O6", "group": "O(O)", "length_ang": 1.677, "bond_order": 0.66, "charge": -0.57, "hydrogen_bonds_accepted": 0, "angle_from_the_leaving_atom": 70}], "other_changing_bonds": [{"atoms": "C5–O6", "length_ang": 2.185, "bond_order": 0.29}, {"atoms": "O6–O7", "length_ang": 1.781, "bond_order": 0.63}]}, {"point": "the products' complex", "molecules": "SiCH₅O₄⁻ + 4 H₂O", "free_energy_at_25_C_kJ_per_mol": {"ωB97M-V": -319.4, "PBE0-D3(BJ)": -315.1, "r²SCAN-D4": -321.3, "LC-ωPBE-D3(BJ)": -312.3, "CCSD(T)": -325.3, "ωB97M-V in C-PCM": -326.2}, "energy_without_thermal_terms_by_ωB97M-V_kJ_per_mol": -408.8, "centre": "Si2", "centre's_charge": 1.87, "centre's_neighbours": [{"atoms": "Si2–C5", "group": "CH₃(O), which leaves", "length_ang": 2.734, "bond_order": 0, "charge": -0.22}, {"atoms": "Si2–O1", "group": "OH", "length_ang": 1.659, "bond_order": 0.71, "charge": -0.92, "hydrogen_bonds_accepted": 0}, {"atoms": "Si2–O3", "group": "O", "length_ang": 1.582, "bond_order": 0.99, "charge": -1.09, "hydrogen_bonds_accepted": 2}, {"atoms": "Si2–O4", "group": "OH", "length_ang": 1.654, "bond_order": 0.72, "charge": -0.95, "hydrogen_bonds_accepted": 0}, {"atoms": "Si2–O6", "group": "O(C)", "length_ang": 1.675, "bond_order": 0.63, "charge": -0.76, "hydrogen_bonds_accepted": 1}]}], "barrier": {"at_25_C_kJ_per_mol": {"ωB97M-V": 133.0, "PBE0-D3(BJ)": 114.4, "r²SCAN-D4": 74.9, "LC-ωPBE-D3(BJ)": 164.0, "CCSD(T)": 112.0, "ωB97M-V in C-PCM": 126.1}, "range_over_the_methods_kJ_per_mol": 89.1, "that_range_as_percent_of_ωB97M-V's_barrier": 67, "by_ωB97M-V_it_runs": "from the separate reactants to saddle 2", "its_parts_by_ωB97M-V_kJ_per_mol": {"energy_in_a_vacuum": -21.3, "the_continuum": 74.1, "zero_point_energy": 16.8, "thermal_enthalpy": -7.1, "minus_T_times_entropy": 70.5}, "the_same_rise_by_the_structures'_B3LYP-D4_kJ_per_mol": 117.6}, "rates": [{"celsius": 25, "barrier_by_ωB97M-V_kJ_per_mol": 133.0, "log10_of_the_rate_per_second_with_1_mol_per_L_of_etchant": {"ωB97M-V": -10.5, "PBE0-D3(BJ)": -7.3, "r²SCAN-D4": -0.3, "LC-ωPBE-D3(BJ)": -15.9, "CCSD(T)": -6.8, "ωB97M-V in C-PCM": -9.3}, "log10_of_the_dilute_rate_constant_from_the_separate_reactants_by_ωB97M-V_L_per_mol_s": -10.5}, {"celsius": 80, "barrier_by_ωB97M-V_kJ_per_mol": 145.4, "log10_of_the_rate_per_second_with_1_mol_per_L_of_etchant": {"ωB97M-V": -8.6, "PBE0-D3(BJ)": -5.9, "r²SCAN-D4": 0.3, "LC-ωPBE-D3(BJ)": -13.2, "CCSD(T)": -5.5, "ωB97M-V in C-PCM": -7.4}}], "net_reaction": {"about": "That bond's reaction with the neutral reagent, between separate molecules in the continuum with no explicit water, each at 1 mol/L but for water, which is pure. The path's own products may differ from these, as by taking up water. Against eight measured equilibria, ωB97M-V's net reactions are 28 kJ/mol (109%) too favourable for the four in which HF replaces a borate's OH, and 6 (47%) off on average for the rest.", "smiles": "C[Si](O)(O)O + OO >> CO[Si](O)(O)O + O", "free_energy_at_25_C_kJ_per_mol": {"ωB97M-V": -326.7, "PBE0-D3(BJ)": -320.0, "r²SCAN-D4": -323.1, "LC-ωPBE-D3(BJ)": -325.4, "CCSD(T)": -336.1, "ωB97M-V in C-PCM": -328.7}, "energy_without_thermal_terms_by_ωB97M-V_kJ_per_mol": -344.3}, "other_saddles_or_held_points": {"about": "These are the structures' own B3LYP-D4 energies, with no thermal terms, above the reactants' complex. None is on the paths above.", "list": [{"between": ["the reactants' complex", "an adduct"], "is_a_saddle": true, "energy_kJ_per_mol": 64.0, "changing_bonds_ang": ["Si–O 2.33"]}]}, "starts_in_the_search": 7653, "series": ["Si–CH₃, with OH or F on the centre, in which what changes is the number of F groups on the centre", "Si–CH₃, with OH or OSiH₃ on the centre, in which what changes is the number of OSiH₃ groups on the centre", "Si–CH₃, with OH or CH₃ on the centre, in which what changes is the number of CH₃ groups on the centre", "Si(OH)₃ bound to an organic group, in which what changes is the group that leaves", "Si(OH)₃ bound to a bridging C, in which what changes is the group that leaves", "Si(OH)₃–CH₃ with each etchant"], "structures_ang": {"the separate cluster": ["C -1.303 -0.130 0.599", "Si 0.368 -0.042 -0.171", "O 1.531 -0.867 0.659", "O 0.465 -0.794 -1.636", "O 0.737 1.563 -0.290", "H -1.301 0.343 1.595", "H -1.620 -1.178 0.714", "H -2.048 0.391 -0.025", "H 1.711 -0.606 1.575", "H -0.128 -0.497 -2.342", "H 1.587 1.818 -0.679"], "the reactants' complex": ["O -0.500 0.064 0.471", "Si 0.970 0.690 0.663", "O 2.113 -0.518 0.516", "O 1.295 1.850 -0.501", "C 1.258 1.561 2.274", "O 0.694 -2.628 -0.641", "O -0.545 -2.489 0.092", "O -0.047 -1.589 -2.991", "O -1.586 0.358 -1.903", "O -2.396 0.557 2.261", "H 0.443 -2.308 -1.558", "H 1.767 -1.333 0.088", "H 1.146 1.590 -1.422", "H 0.575 2.419 2.383", "H 2.291 1.937 2.347", "H 1.084 0.877 3.121", "H -0.566 -1.485 0.289", "H -0.640 -0.855 -2.674", "H -0.619 -2.174 -3.510", "H -1.189 0.306 -0.976", "H -1.389 1.253 -2.216", "H -2.487 1.520 2.299", "H -1.671 0.397 1.588"], "saddle 1": ["O 2.591 1.899 0.870", "Si 1.250 0.899 0.556", "O 0.707 0.753 2.129", "O 0.348 1.950 -0.367", "C 2.158 -0.475 -0.318", "O -0.471 -0.617 0.231", "O -1.609 -0.330 1.104", "O -1.582 -0.927 -2.116", "O -2.375 1.410 -0.948", "O 0.246 -2.964 1.233", "H 2.396 2.675 1.414", "H -0.187 0.363 2.164", "H -0.576 1.712 -0.581", "H 1.523 -1.021 -1.031", "H 2.538 -1.202 0.418", "H 3.024 -0.068 -0.862", "H -2.091 0.356 0.594", "H -1.093 -0.873 -1.231", "H -0.897 -0.818 -2.792", "H -3.034 2.017 -1.315", "H -2.273 0.670 -1.593", "H -0.022 -2.076 0.846", "H -0.572 -3.331 1.595"], "intermediate 1": ["O -1.502 -1.426 1.722", "Si -0.035 -0.659 1.362", "O -0.175 1.014 1.042", "O 0.311 -0.451 3.076", "C 1.634 -1.479 1.057", "O -0.352 -0.993 -0.469", "O -1.737 -0.877 -0.904", "O -1.979 1.655 -1.930", "O 1.191 -0.204 -2.492", "O 0.616 2.234 -1.256", "H -2.047 -1.514 0.921", "H -0.022 1.544 1.837", "H -0.482 -0.284 3.606", "H 1.967 -1.439 0.010", "H 2.409 -1.018 1.689", "H 1.571 -2.543 1.343", "H -1.818 0.063 -1.215", "H -1.068 1.996 -1.741", "H -2.571 2.219 -1.410", "H 0.639 -0.559 -1.737", "H 2.073 -0.580 -2.354", "H 0.404 1.820 -0.381", "H 0.973 1.480 -1.777"], "saddle 2": ["O -2.355 -1.786 -0.066", "Si -1.089 -0.685 0.064", "O 0.000 -1.481 -0.989", "O -1.285 0.665 -0.932", "C -2.073 0.215 1.684", "O -0.070 -0.607 1.393", "O 1.574 -1.236 1.118", "O 2.682 1.173 0.743", "O 1.269 -0.208 -3.085", "O 1.106 2.075 -1.372", "H -2.180 -2.482 -0.716", "H 0.797 -1.716 -0.471", "H -1.946 1.308 -0.637", "H -2.257 -0.439 2.544", "H -3.020 0.364 1.135", "H -1.672 1.184 2.001", "H 1.646 -1.723 1.955", "H 2.302 0.277 0.961", "H 1.673 1.791 -0.617", "H 1.364 0.667 -2.655", "H 0.772 -0.717 -2.400", "H 2.525 1.711 1.533", "H 0.238 1.650 -1.194"], "the products' complex": ["O 0.049 2.814 -1.153", "Si -0.112 1.282 -0.538", "O -0.589 1.184 0.967", "O -1.132 0.611 -1.653", "C 2.127 0.482 -1.887", "O 1.368 0.510 -0.678", "O 0.381 -0.556 2.688", "O -2.801 -0.218 1.358", "O 0.898 -2.048 0.392", "O -1.744 -1.899 -0.596", "H 0.551 3.446 -0.618", "H 0.059 0.153 2.047", "H -1.405 -0.310 -1.426", "H 1.567 -0.016 -2.696", "H 3.054 -0.079 -1.700", "H 2.388 1.502 -2.213", "H 1.201 -0.207 3.065", "H -2.756 -0.548 2.268", "H -1.981 0.356 1.246", "H 1.173 -1.231 -0.079", "H 0.746 -1.707 1.304", "H -2.203 -1.447 0.150", "H -0.839 -2.075 -0.249"]}, "run_times": ["search by a learned potential (OrbMol-v2) plus a model of solvation, 4 runs (11 to 23 atoms): 44 to 1,570 s each on 16 vCPUs (AMD EPYC).", "convergence of saddles, with the descents to their ends, by B3LYP-D4 in C-PCM water, in PySCF, 6 runs (23 atoms): 56 to 1,151 s each on 8 vCPUs (AMD EPYC, Intel Xeon).", "relaxation of the lowest candidates by B3LYP-D4 in C-PCM water, in PySCF, 3 runs (23 atoms): 281 to 440 s each on 8 vCPUs (AMD EPYC, Intel Xeon).", "vibrations by B3LYP-D4 in C-PCM water, in PySCF, 5 runs (23 atoms): 423 to 1,034 s each on 16 vCPUs (AMD EPYC, Intel Xeon).", "def2-TZVPD single points in PySCF, in four functionals in SMD water, and in ωB97M-V also in C-PCM and a vacuum, 12 runs (3 to 23 atoms): 18 to 886 s each on 4 vCPUs (AMD EPYC, Intel Xeon).", "relaxation of the lowest candidates by B3LYP-D4 in C-PCM water, in PySCF, 5 runs (3 to 12 atoms): 17 to 139 s each on 4 vCPUs (AMD EPYC, Intel Xeon).", "vibrations by B3LYP-D4 in C-PCM water, in PySCF, 5 runs (3 to 12 atoms): 7 to 253 s each on 4 vCPUs (AMD EPYC, Intel Xeon).", "search by a learned potential (OrbMol-v2) plus a model of solvation, 2 runs (3 to 4 atoms): 10 to 60 s each on 4 vCPUs (AMD EPYC)."]}